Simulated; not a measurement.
{"formula": "CeIr2Ge2", "space_group": "P4/nmm", "property": "orbital make-up of the electronic states", "method": {"name": "r²SCAN, with Löwdin's projections of the states", "program": "our DFT code", "known_error": "In our tests on 61 crystals, our DFT code and VASP agreed within 0.05 eV on a centre and 1 point on a share nine times in ten, but another choice of orbitals often changes a share by 10 to 60% of itself, and typically moves a centre by 0.1 eV, or by 0.3 for an early metal's d and 0.7 for a metal's p."}, "notes": ["Our DFT code projects the states on free atoms' orbitals, made orthogonal by Löwdin's method, and our own script averages over energy, so counts and shares are approximate.", "A shell's centre is the mean energy of the middle 80% of its filled states, over all its element's atoms, and its marks are the means around their 10% and 90% points. Its count includes its share of the bonds, so a formally empty shell has one too.", "Energies are from the Fermi level, and states are counted down to −12 eV, or −17 for Ce 5d, Ge 4s and Ge 4p. A shell may have gaps between its marks, so its centre is a mean and needn't be a level. Weight in a distant band can pull a mark far out, and the centre too.", "Densities of states are of both spins, and are converged to about 5%, except beside narrow peaks and in dips. Those at the Fermi level are averaged over about 0.1 eV, so beside a steep edge they take in its tail.", "The rest of the states lies in shells that aren't named, such as most elements' outer s, or in no orbital, as between the atoms. Most metals' empty p shells aren't projected on, so their neighbours' counts and shares take in part of that weight.", "The d shell of Ce is wide enough to take in part of the neighbours' states, so its weight in the filled states and at the Fermi level can be too high.", "These states are calculated without spin–orbit coupling, which would split Ce 4f and Ir 5d.", "The remaining notes are on the crystal's structure and ground state.", "r²SCAN leaves the 4f electron of trivalent Ce at the Fermi level, which can make an insulator a metal. A partly filled 4f shell has several states in r²SCAN, and a calculation can end in one that is up to 0.1 eV per atom above the lowest.", "r²SCAN can give a metal moments that are too large, or that the real one lacks, and can choose the wrong order."], "caution": "The crystal's structure or ground state is in some doubt; see the notes after the results.", "structure": {"origin_choice": 2, "cell": {"a": 4.255, "c": 10.076}, "sites": [["Ce", "2c", 0.25, 0.25, 0.2556], ["Ir", "2a", 0.75, 0.25, 0], ["Ir", "2c", 0.25, 0.25, 0.6278], ["Ge", "2b", 0.75, 0.25, 0.5], ["Ge", "2c", 0.25, 0.25, 0.8693]], "relaxed_in": "r²SCAN", "starting_structure": "a measured one from the Crystallography Open Database"}, "values": {"filled_shells": {"Ce 5d": {"electrons_per_atom": 2.2, "centre_eV": -2.85, "lower_mark_eV": -8.2, "upper_mark_eV": -0.3}, "Ce 4f": {"electrons_per_atom": 1.1, "centre_eV": -0.48, "lower_mark_eV": -2.4, "upper_mark_eV": -0.1}, "Ir 5d": {"electrons_per_atom": 8.0, "centre_eV": -3.07, "lower_mark_eV": -5.4, "upper_mark_eV": -1.3}, "Ge 4s": {"electrons_per_atom": 1.3, "centre_eV": -9.46, "lower_mark_eV": -11.0, "upper_mark_eV": -4.0}, "Ge 4p": {"electrons_per_atom": 2.7, "centre_eV": -3.96, "lower_mark_eV": -6.5, "upper_mark_eV": -0.8}}, "states_at_the_fermi_level_per_eV_per_atom": 0.68, "mean_states_per_eV_per_atom_in_ranges_from_the_fermi_level": {"−1.5 to 0 eV": 0.65, "−0.3 to 0 eV": 0.86, "0 to 0.3 eV": 0.52, "0 to 1.5 eV": 1.74}, "shares_at_the_fermi_level_percent": {"Ce 4f": 47, "Ir 5d": 19, "Ge 4p": 15, "Ce 5d": 14, "Ge 4s": 2, "the rest": 3}, "states_at_the_fermi_level_per_eV_per_atom_of_its_element": {"Ce 5d": 0.48, "Ce 4f": 1.58, "Ir 5d": 0.32, "Ge 4s": 0.026, "Ge 4p": 0.25}}, "ground_state": {"method": "r²SCAN", "program": "our DFT code", "energy_above_hull_meV_per_atom": 0, "magnetic_order": "ferromagnetic", "kind_of_order_is_decided_in_this_method": false}, "notes_on_the_results": {"notes": ["Within 1.5 eV of the Fermi level the density of states, per eV and atom and averaged over about 0.1 eV, is highest (4.57) at +1.40 eV. Within 1.5 eV of the Fermi level it is lowest (0.45) at −1.45 eV.", "The remaining notes are on the crystal's structure and ground state.", "Learned potentials relaxed some other structures of this formula and put them higher, and DFT didn't calculate them, so one may still be lower.", "The magnetic order is undecided, since the lowest states are too close to rank with confidence."]}, "run_times": {"this_property": ["Our DFT code, r²SCAN single point with density of states (10 atoms, 256 k-points, 1,792-point k-mesh for the density of states, spin-polarised): 57 s on 16 vCPUs (AMD EPYC)."]}}